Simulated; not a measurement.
{"formula": "Pb2PdBr6", "space_group": "P2_1/c", "property": "dielectric response", "method": {"name": "r²SCAN perturbation theory for the field, and r²SCAN+rVV10 finite displacements for the vibrations, at 0 K", "program": "dft", "known_error": "In our tests of r²SCAN on salts of Pb or Bi, without spin–orbit coupling, the static permittivity was typically 17% from the measured one and up to 68% (12 crystals), and no electronic permittivity under 10 was compared with a measurement."}, "notes": ["The indices and the reflectance, at normal incidence, hold well below the gap and above the vibrations, and the polarisability is by Clausius and Mossotti's relation. A single permittivity is a mean over directions, and the single index and the reflectance follow from the mean electronic permittivity. The principal indices are listed lowest first, and the birefringence is their spread.", "Tensors have x along a and y in the plane of a and b, and a Born tensor is that of the atom at its site's listed position, with a row for each direction of the field. An element's sites are numbered in the structure's order.", "The listed frequencies are harmonic, at Γ and transverse, with each degenerate set given once. Stability away from Γ wasn't calculated.", "The remaining notes are on the crystal's structure and ground state.", "In our tests on compounds of Rh, Ir, Pd, Pt or Au with oxygen or a halogen, the gap in r²SCAN+rVV10 was typically 30 to 50% narrower than HSE06's, which may itself be too wide."], "caution": "Some of these results are doubtful; see the notes after them.", "structure": {"cell": {"a": 9.493, "b": 6.612, "c": 8.338, "beta": 90.5}, "sites": [["Pb", "4e", 0.2771, 0.0459, 0.6174], ["Pd", "2a", 0, 0, 0], ["Br", "4e", 0.0537, 0.193, 0.3453], ["Br", "4e", 0.2452, 0.6156, 0.4737], ["Br", "4e", 0.4418, 0.1466, 0.327]], "relaxed_in": "r²SCAN+rVV10", "starting_structure": "a calculated one from the Materials Project"}, "values": {"static_permittivity": 26.5, "electronic_permittivity": 6.29, "ionic_permittivity": 20.2, "refractive_index": 2.51, "principal_refractive_indices": [2.448, 2.497, 2.575], "birefringence": 0.126, "reflectance_below_the_gap": 0.185, "electronic_polarisability_Å3_per_formula_unit": 39.8, "static_permittivity_tensor": [[28.3, 0, 6.2], [0, 22.8, 0], [6.2, 0, 28.3]], "electronic_permittivity_tensor": [[6.14, 0, -0.27], [0, 6.24, 0], [-0.27, 0, 6.48]], "born_charges_e": [{"site": "Pb", "mean": 3.88, "tensor": [[4.09, 0.32, -0.1], [0.03, 3.51, -0.06], [-0.1, 0.59, 4.03]]}, {"site": "Pd", "mean": 0.73, "tensor": [[1.25, 0.04, -0.24], [-0.2, 1.16, -0.47], [-0.76, -0.46, -0.21]]}, {"site": "Br1", "mean": -1.19, "tensor": [[-1.25, -0.01, -0.07], [0.31, -1.45, 0.46], [0.24, -0.18, -0.88]]}, {"site": "Br2", "mean": -1.16, "tensor": [[-1.01, -0.45, 0.22], [-0.37, -1.25, -0.44], [0.09, -0.47, -1.21]]}, {"site": "Br3", "mean": -1.89, "tensor": [[-2.46, 0.69, 0.07], [0.82, -1.39, 0.93], [0.14, 0.69, -1.84]]}], "infrared_active_frequencies_cm-1": [32, 36, 36, 46, 48, 54, 57, 60, 66, 74, 77, 79, 79, 99, 100, 104, 105, 112, 114, 126, 132, 136, 136, 240, 242, 244, 247], "permittivity_that_each_adds": [0.8, 8.33, 0.06, 3.67, 2.82, 0.63, 0.59, 0.51, 0.03, 0.28, 0.0, 0.01, 0.07, 0.2, 0.57, 0.05, 0.77, 0.3, 0.01, 0.0, 0.01, 0.01, 0.34, 0.04, 0.02, 0.02, 0.03], "other_optical_frequencies_cm-1": [29, 30, 39, 41, 42, 47, 60, 75, 76, 79, 81, 85, 86, 88, 108, 114, 116, 126, 129, 149, 162, 166, 177, 187], "highest_polar_longitudinal_frequency_cm-1": 250}, "ground_state": {"method": "r²SCAN+rVV10", "program": "dft", "energy_above_hull_meV_per_atom": 1, "magnetic_order": "none"}, "notes_on_the_results": {"notes": ["The least direct gap is only 1.43 eV in r²SCAN+rVV10, whose gaps are usually too narrow, and spin–orbit coupling is left out, so the electronic permittivity and the figures that follow from it may be far off.", "Of the 20.2 that the ions add to the mean permittivity, 8.33 comes from the vibration at 36 cm⁻¹ (kinetic energy 66% Pb and 26% Br), 3.67 from that at 46 cm⁻¹ (51% Pb, 34% Br and 15% Pd) and 2.82 from that at 48 cm⁻¹ (44% Pb, 37% Br and 19% Pd). The lowest vibration that adds 0.1 or more is at 32 cm⁻¹ (49% Pb and 45% Br), and adds 0.80. The polar vibrations' mean frequency, weighted by what each adds and taken over inverse squares, is 42 cm⁻¹.", "The lowest optical vibration's kinetic energy is 94% Pb, and the highest one's 63% Pd and 37% Br.", "The structure's symmetry forbids piezoelectricity."]}, "run_times": {"this_property": ["r²SCAN+rVV10 finite-difference Γ-point phonons with their ground state, 2 runs (18 atoms): 4.0 min (48 k-points) and 16 min (180 k-points) on 16 vCPUs (Intel Xeon).", "r²SCAN DFPT permittivity and Born charges with their ground state (18 atoms, 48 k-points, further k-points of its own for the field's response): 72 s on 16 vCPUs (Intel Xeon).", "Together these used 5.7 vCPU-hours."]}}